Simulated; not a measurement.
{"material": "amorphous B₅₈Si₂₃N₁₉ at 2.611 g/cm³", "nominal_atomic_percent": {"B": 58.0, "N": 19.0, "Si": 23.0}, "how_its_cells_were_made": "Learned potentials (NEPs) cooled 6 melts of about 100 atoms (starting temperature 3000 to 3800 K) at 6.5 to 27 K/ps, at the stated density. Of several coolings of each, the amorphous one of lowest energy was annealed by the learned potential PET-MAD. The amorphous ones were 6 from NEP89. VASP, in r²SCAN+rVV10 without spin, then relaxed each glass's atoms at 0 K. Springs hindered gas molecules from forming while it was hot. The density is an input. So fast a quench leaves far more dangling bonds than a real film has, and the composition may really crystallise or unmix.", "cell": "Number 6 of 6. One cell's values scatter about the glass's.", "atoms_in_the_cell": {"B": 59, "N": 19, "Si": 23}, "structure": {"method": "A learned potential's quench, last relaxed in r²SCAN+rVV10 by our DFT code.", "cubic_cell_side_angstrom": 9.952, "positions_angstrom": {"B": [[0.13, 8.71, 5.79], [7.2, 2.03, 0.54], [5.59, 1.96, 9.64], [3.72, 1.51, 5.16], [2.73, 0.64, 0.79], [7.2, 9.14, 9.55], [9.74, 3.91, 1.78], [5.69, 4.53, 0.87], [4.76, 2.92, 8.45], [9.61, 0.34, 6.14], [2.35, 7.74, 6.42], [8.89, 9.31, 9.01], [1.57, 1.53, 8.16], [5.42, 5.5, 6.53], [5.74, 4.38, 7.72], [8.5, 7.13, 2.28], [6.14, 8.92, 4.4], [8.87, 1.9, 6.38], [4.27, 5.52, 7.87], [9.77, 0.02, 4.51], [9.72, 3.66, 9.86], [2.73, 8.58, 8.24], [9.7, 2.99, 5.44], [4.98, 6.66, 5.13], [4.53, 3.33, 0.21], [1.17, 8.45, 7.18], [0.44, 2.35, 0.89], [7.48, 6.58, 4.58], [7.12, 1.59, 6.05], [2.26, 6.37, 8.86], [2.13, 2.15, 1.25], [3.84, 7.73, 5.68], [8.01, 3.21, 9.47], [1.01, 7.05, 2.26], [2.8, 9.19, 1.88], [6.61, 9.86, 5.97], [4.72, 6.86, 9.02], [3.92, 9.83, 8.11], [7.32, 3.75, 1.06], [9.09, 5.34, 5.95], [2.4, 0.23, 9.02], [2.74, 7.79, 0.82], [7.82, 5.97, 8.97], [1.62, 9.31, 0.63], [4.11, 8.49, 7.13], [1.71, 9.04, 3.17], [9.59, 9.14, 7.38], [2.23, 3.43, 2.47], [5.81, 2.79, 1.27], [0.81, 4.22, 4.21], [9.75, 7.85, 4.29], [2.98, 3.6, 0.79], [6.13, 9.77, 2.86], [4.99, 7.01, 7.19], [6.92, 4.68, 9.4], [5.11, 4.71, 9.21], [5.36, 4.87, 4.84], [7.13, 2.28, 4.37], [0.07, 1.24, 7.47]], "N": [[6.11, 7.36, 4.36], [0.9, 6.61, 9.12], [0.91, 4.22, 2.68], [1.03, 7.81, 3.5], [6.66, 5.16, 3.96], [1.95, 5.05, 4.94], [7.16, 7.01, 1.73], [2.77, 5.41, 7.88], [8.6, 7.12, 3.74], [0.94, 0.36, 3.52], [9.71, 7.18, 1.51], [9.28, 4.4, 4.82], [0.91, 2.79, 4.74], [3.25, 7.41, 9.35], [4.95, 5.55, 1.75], [7.98, 6.22, 5.91], [2.25, 6.68, 1.6], [8.35, 4.08, 2.11], [0.13, 5.24, 7.0]], "Si": [[1.73, 5.73, 6.49], [6.74, 7.23, 0.0], [1.65, 3.13, 9.34], [5.65, 1.76, 2.99], [6.73, 2.65, 7.86], [3.22, 5.29, 1.8], [9.26, 1.57, 9.32], [3.37, 4.79, 4.01], [5.28, 2.78, 5.15], [5.37, 0.04, 9.42], [7.38, 8.95, 7.55], [7.67, 0.21, 1.34], [4.67, 9.36, 1.56], [3.42, 1.71, 7.32], [2.1, 1.85, 3.97], [6.05, 6.33, 2.78], [4.61, 9.73, 5.54], [7.73, 0.35, 4.24], [9.66, 5.42, 8.71], [7.9, 3.96, 3.75], [0.17, 0.54, 1.69], [7.14, 6.66, 7.32], [0.19, 7.99, 0.01]]}}, "density": {"method": "It's an input.", "g_per_cm3": 2.61}, "pressure": {"method": "The static pressure at that density, in r²SCAN+rVV10 by our DFT code.", "known_error": "It was within 1.5 GPa of VASP's in 19 films. It depends on the quench, and isn't a prediction of a deposited film's stress.", "gpa": 0.0}, "thermal_conductivity": {"method": "Calculated by the harmonic theory of Allen and Feldman, in r²SCAN+rVV10 without spin, by our plane-wave PAW DFT code. That relaxed the cell's atoms again at its volume, to 0.003 eV/Å, and found its force constants by perturbation theory, at 500 eV and the k-point (¼, ¼, ¼). They were interpolated to 4×4×4 wavevectors. The long-ranged forces of the Born charges are left out in this cell, where the filled and empty levels at that k-point, which may be a defect's, lie within 0.5 eV, and the levels there are smeared by 0.05 eV. A mode's diffusivity sums its couplings to the others by the heat flux, and we gave that sum's delta function a Gaussian's standard deviation of 1.8 meV, which is four spacings of the lower half of the modes. The modes have Bose–Einstein statistics, and the structure is frozen at every temperature. Anharmonicity, the long free paths of sound waves, any electrons' heat and a film's interfaces are left out.", "known_error": "It failed its check, and can read far too low. For 17 films of silicon nitride, silicon and carbon at room temperature, it gave a median 0.7 of the measured value, and 0.4 to 1.0 for eight in ten. It told them apart no better than one constant does. Hydrogenated silicon came out at a third of the measured value, and a bulk diamond-like carbon at under a tenth. Three carbon films read 0.8 to 1.5 at room temperature, and 0.4 to 0.9 at 100 K.", "cautions": ["Some of these results are doubtful; see the notes after them."], "at_300_k_w_per_m_k": 1.13, "along_x_y_and_z_at_300_k_w_per_m_k": [1.23, 0.975, 1.18], "by_temperature_w_per_m_k": {"100 K": 0.443, "150 K": 0.699, "200 K": 0.89, "250 K": 1.03, "300 K": 1.13, "400 K": 1.26, "500 K": 1.33, "600 K": 1.38}, "notes_on_the_results": {"cautions": ["In this cell, halving or doubling the Gaussian changes the value at 100 K by 16%."]}}, "run_times": ["r²SCAN+rVV10 relaxation, perturbation theory and Allen–Feldman sums in our DFT code (101 atoms): 377 s on 16 vCPUs (AMD EPYC)."]}